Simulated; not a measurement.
{"subject": "Si₃Ge with Al on 3.12% of the Ge sites (3.8×10²⁰ cm⁻³)", "series": ["Dopants on 3.12% of the Ge sites of Si₃Ge (3.8×10²⁰ cm⁻³)", "Al on Ge in Si₃Ge"], "host": {"name": "Si₃Ge", "space_group": "P-4m2", "conventional_vectors_ang": {"a": [0.0, -3.886, 0.0], "b": [3.886, 0.0, 0.0], "c": [0.0, 0.0, 5.493]}, "about": "Its lattice was relaxed beforehand in our DFT code, with r²SCAN. It's an ordered model of an alloy whose real crystals are usually disordered.", "conduction_edge_at": "M", "valence_edge_at": "Γ"}, "cell": {"about": "One neutral dopant in a periodic cell with the undoped lattice, so the dopants form an ordered array, all of them substitutional, with no pairs, clusters or compensating defects. It doesn't show whether so much can be dissolved, or how much of it would be active in a real sample. In particular, one neutral dopant can't form a negative DX centre by taking another's electron.", "formula": "Ge31Si96Al", "nearest_dopants_apart_ang": 15.5, "vectors_ang": [[7.771, 7.771, 10.985], [7.771, -7.771, -10.985], [-7.771, 7.771, -10.985]]}, "structure": {"method": "r²SCAN in VASP 6.6.1 (our patched build), on a k-mesh of 3×3×3, through Γ, with our own optimiser. PBEsol first relaxed 6 starts with no symmetry in a cell of 64 atoms: the dopant on its site, with its neighbours moved out or in, with a bond broken in either of two ways, and shaken. r²SCAN then relaxed the lowest few there, each with the symmetry that it nearly had, and the best once more with no symmetry and a bond stretched. The lowest, and up to three others that might be lower at this concentration, were then relaxed in this cell. A form with less symmetry is taken only if it's lower by about 0.03 eV. In r²SCAN, a dopant whose valence differs from the replaced atom's began with a moment, and unless one is given lost it, or was lower without it. A hybrid's own relaxation, which wasn't run, might trap a carrier that this leaves free.", "site": "Ge site, beside 4 Si", "point_group": "-42m", "keeps_the_site's_symmetry": true, "dopant's_move_ang": 0.0, "bonds_ang": ["Si 2.414", "Si 2.414", "Si 2.414", "Si 2.414"], "the_replaced_atom's_bonds_ang": ["Si 2.396", "Si 2.396", "Si 2.396", "Si 2.396"], "atoms_near_the_dopant_ang": ["Al 0.000 0.000 0.000", "Si 0.000 1.953 1.419", "Si 1.954 0.000 -1.419", "Si -1.953 0.000 -1.419", "Si 0.000 -1.954 1.419", "Ge 0.000 3.886 0.014", "Ge 3.886 0.000 -0.014", "Ge 0.000 -3.886 0.014", "Ge -3.886 0.000 -0.014", "Si 1.935 1.954 2.751", "Si 1.954 1.935 -2.751", "Si -1.954 -1.935 -2.751", "Si -1.935 -1.954 2.751", "Si -1.954 1.935 -2.751", "Si 1.935 -1.954 2.751", "Si 1.954 -1.935 -2.751", "Si -1.935 1.954 2.751"]}, "lattice_strain": {"method": "r²SCAN in VASP 6.6.1 (our patched build): the doped cell's stress, less the undoped cell's and corrected for the plane waves' cutoff and the forces left on its atoms, over the host's stiffness. This is the strain that would free the cell, to first order, averaged over the dopant's orientations. It includes the free carriers' own effect. The bands below are at the undoped lattice, and the gap's further change is the undoped host's under this strain, in r²SCAN.", "known_error": "Against measured lattices, for 17 dopants in Si, Ge, diamond, GaAs, GaSb and two oxides, the median error in the strain over the dopants' density was 0.25 Å³, or 9%, with every sign right, which passed our check. In those oxides, Nb's in SrTiO₃ was 1% too large, and Sn's in In₂O₃ 37% too small. It has no layered host.", "mean_linear_strain_percent": 0.041, "by_axis_percent": {"across c": 0.02, "along c": 0.084}, "linear_strain_over_the_dopants'_density_ang3": 1.09, "gap's_further_change_eV": -0.001}, "bands": {"method": "Each method is a self-consistent run in VASP 6.6.1 (our patched build) on the structure above, with a Gaussian smearing of 0.08 eV and no spin–orbit coupling. Our own script unfolds its orbitals by projecting them on the host's Bloch states. A doped cell's band edge is where most of the weight of the host's edge state has gone, so the dopant's own states may lie in the gap beyond it. Where the dopant splits degenerate states, an edge or valley is the mean of those that fold onto one k-point of the cell. Changes are from the same cell with no dopant, and an edge's own shift is against the mean potential at the cores of the host's atoms beyond the dopant's neighbours. A share on an atom is that of the weight within all the atoms' spheres. Carriers count as free where over half of their orbital (or 35%, if that gives a whole number of them) lies on the host's few states nearest the edge, or nearly all on its nearest dozen, and the edge itself holds some. Two filled orbitals that share one such state evenly count as one. The plane waves reach 330 eV, with the PAW files Al_GW, Ge_GW and Si_GW. The undoped host's Fermi surface for that many carriers comes from fine k-meshes of its primitive cell, in the same method, at 0 K, and gives the rigid bands' values. The unfolded band's shift and slope at 4 pairs of k-points then give the values with the dopant, and those with the same carriers in a uniform background in its place. Those points lie away from the array's Bragg planes, on HSE06's surface for the nearest of 0.5, 1, 2 or 3 carriers in the cell. An ordered array also slows an orbital just by mixing in the host's states that it folds nearby, as a random alloy wouldn't. So the slope is divided by that which the same mixture of up to 14 of the nearest would have in the rigid bands. The Fermi level and the edges keep the array's repulsion between those states, except among nearly level ones, whose mean is taken. The optical mass is ne²/ε₀ωp², with ωp unscreened, so a measured plasma edge lies lower by about √ε∞. It has no enhancement by phonons. None of these functionals has the carriers' dynamical screening, which narrows a real doped crystal's gap, and only the hybrid has part of their exchange. The array folds host states near the valence edge onto each other, and the dopant's self-consistent potential mixes them. The scattering potential is the root-mean-square matrix element between those that first become nearly level, about 0.25 eV from the edge and 0.49 Å⁻¹ apart, times the cell's volume. Where a second band is nearly level at the same wavevector, the mean includes the element with it too, which may be zero by symmetry. In the Born approximation the rate of scattering between them goes as its square. It isn't a mobility, and says nothing of scattering between other states. It's left out where the dopant mixes them strongly with further levels.", "known_error": "The masses missed our check against measured plasma energies: for 10 pairs of host and dopant, HSE06's median error was 32%, and the meta-GGAs' 19 to 34%. In HSE06, Mo in In₂O₃ got no mass, and counts as a miss. P in Ge was within 1%, Sn in In₂O₃ about 10% too light, C in GaAs 45% too heavy, and Nb in SrTiO₃ 65% too light. Two labs' masses for Al in ZnO themselves differ by a factor of 1.8. The rise of the absorption edge, or of the Fermi level over the valence edge, missed our check: for 10 donors in oxides and GaN, HSE06's was always above the measured one, by a median of 0.24 eV, or 82%, and the meta-GGAs' by 0.23 to 0.29 eV. It had the right order in 39 of the 41 pairs of one lab's samples that differ by over 0.05 eV. The gap's narrowing by carriers missed our check: for Si in β-Ga₂O₃ and Zn in GaAs, HSE06 gave only about 12% of that inferred from measurements, and the meta-GGAs about 5%. In our tests on F in ZnO and Al in Si, a cutoff of 620 eV with finer grids moved the meta-GGAs' change of gap, Fermi level and mass by at most 1%. For Al in 54 atoms of Si, a finer k-mesh moved HSE06's by 3%, 1% and under 1%. The array's shape matters. For 147 dopants in two shapes of cell, scaled to one concentration, r²SCAN's change of gap differed by a median of 0.012 eV (28% of it), and for one in ten by over 0.04 eV, or more than its own size. Between two shapes of cell, for 120 donors and acceptors in r²SCAN, the dopant's effect on the Fermi level differed by a median of 0.006 eV (2% of its depth), and for one in ten by over 0.04 eV (9%). Its effect on the mass differed by under 4% of the mass for nine in ten.", "HSE06, a screened hybrid": {"k_mesh": "2×2×2, shifted off Γ", "spin": "It was run without spin.", "outcome": "Each dopant gives 1 free hole to the host's valence band, or 3.8×10²⁰ cm⁻³.", "undoped_gap_eV": 0.905, "gap_change_eV": -0.054, "conduction_edge": {"shift_eV": 0.036, "weight_kept_percent": 98, "on_the_dopant_percent": 0.5}, "valence_edge": {"shift_eV": 0.09, "weight_kept_percent": 95, "on_the_dopant_percent": 1.9}, "next_valleys": [{"band": "conduction", "at": "0.33 of the way from Γ to Z", "from_the_edge_when_undoped_eV": 0.18, "change_eV": -0.01}], "free_holes": {"with_the_dopant": {"fermi_level_below_the_valence_edge_eV": 0.179, "fermi_level_below_the_conduction_edge_eV": 1.03, "optical_mass_in_electron_masses": 0.333, "unscreened_plasma_energy_eV": 1.25}, "undoped_in_a_uniform_background": {"gap_change_eV": -0.011, "fermi_level_below_the_valence_edge_eV": 0.186, "optical_mass_in_electron_masses": 0.323, "unscreened_plasma_energy_eV": 1.27}, "undoped_with_rigid_bands": {"fermi_level_below_the_valence_edge_eV": 0.18, "optical_mass_in_electron_masses": 0.326, "optical_mass_by_axis": {"across c": 0.327, "along c": 0.324}, "unscreened_plasma_energy_eV": 1.26, "states_at_the_fermi_level_per_eV_cm3": 3.4e+21}}, "band_at_the_fermi_surface": {"slope_over_the_undoped_band's": 0.98, "at_each_pair_of_k_points": [0.98, 0.99, 0.98, 0.98], "with_only_the_seven_nearest_put_down_to_the_array": 0.98, "with_the_array's_own_slowing": 0.94, "weight_kept_percent": 92, "on_the_dopant_percent": 2.3, "mostly_in_its_shell": "p", "on_the_replaced_atom_when_undoped_percent": 1.1}, "scattering_potential_for_holes_eV_ang3": 23.0}, "r²SCAN, a meta-GGA": {"k_mesh": "4×4×4, shifted off Γ", "spin": "It was run without spin.", "outcome": "Each dopant gives 1 free hole to the host's valence band, or 3.8×10²⁰ cm⁻³.", "undoped_gap_eV": 0.553, "gap_change_eV": -0.032, "conduction_edge": {"shift_eV": 0.035, "weight_kept_percent": 98, "on_the_dopant_percent": 0.5}, "valence_edge": {"shift_eV": 0.067, "weight_kept_percent": 95, "on_the_dopant_percent": 1.9}, "next_valleys": [{"band": "conduction", "at": "0.33 of the way from Γ to Z", "from_the_edge_when_undoped_eV": 0.189, "change_eV": -0.009}], "free_holes": {"with_the_dopant": {"fermi_level_below_the_valence_edge_eV": 0.181, "fermi_level_below_the_conduction_edge_eV": 0.702, "optical_mass_in_electron_masses": 0.329, "unscreened_plasma_energy_eV": 1.26}, "undoped_in_a_uniform_background": {"gap_change_eV": 0.008, "fermi_level_below_the_valence_edge_eV": 0.187, "optical_mass_in_electron_masses": 0.319, "unscreened_plasma_energy_eV": 1.28}, "undoped_with_rigid_bands": {"fermi_level_below_the_valence_edge_eV": 0.187, "optical_mass_in_electron_masses": 0.318, "optical_mass_by_axis": {"across c": 0.319, "along c": 0.317}, "unscreened_plasma_energy_eV": 1.28, "states_at_the_fermi_level_per_eV_cm3": 3.4e+21}, "rigid_bands'_change_with_spin_orbit_coupling": {"fermi_level's_depth_eV": 0.036, "optical_mass_percent": 9}}, "band_at_the_fermi_surface": {"slope_over_the_undoped_band's": 0.97, "at_each_pair_of_k_points": [0.97, 0.97, 0.97, 0.97], "with_only_the_seven_nearest_put_down_to_the_array": 0.97, "with_the_array's_own_slowing": 0.93, "weight_kept_percent": 92, "on_the_dopant_percent": 2.3, "mostly_in_its_shell": "p", "on_the_replaced_atom_when_undoped_percent": 1.1}, "scattering_potential_for_holes_eV_ang3": 31.0}, "TASK, a meta-GGA made for band gaps": {"k_mesh": "4×4×4, shifted off Γ", "spin": "It was run without spin.", "outcome": "Each dopant gives 1 free hole to the host's valence band, or 3.8×10²⁰ cm⁻³.", "undoped_gap_eV": 0.757, "gap_change_eV": -0.034, "conduction_edge": {"shift_eV": 0.039, "weight_kept_percent": 98, "on_the_dopant_percent": 0.4}, "valence_edge": {"shift_eV": 0.073, "weight_kept_percent": 95, "on_the_dopant_percent": 1.7}, "next_valleys": [{"band": "conduction", "at": "0.33 of the way from Γ to Z", "from_the_edge_when_undoped_eV": 0.254, "change_eV": -0.012}], "free_holes": {"with_the_dopant": {"fermi_level_below_the_valence_edge_eV": 0.202, "fermi_level_below_the_conduction_edge_eV": 0.925, "optical_mass_in_electron_masses": 0.299, "unscreened_plasma_energy_eV": 1.32}, "undoped_in_a_uniform_background": {"gap_change_eV": 0.008, "fermi_level_below_the_valence_edge_eV": 0.209, "optical_mass_in_electron_masses": 0.29, "unscreened_plasma_energy_eV": 1.34}, "undoped_with_rigid_bands": {"fermi_level_below_the_valence_edge_eV": 0.209, "optical_mass_in_electron_masses": 0.29, "optical_mass_by_axis": {"across c": 0.291, "along c": 0.289}, "unscreened_plasma_energy_eV": 1.34, "states_at_the_fermi_level_per_eV_cm3": 3e+21}}, "band_at_the_fermi_surface": {"slope_over_the_undoped_band's": 0.97, "at_each_pair_of_k_points": [0.97, 0.97, 0.97, 0.97], "with_only_the_seven_nearest_put_down_to_the_array": 0.97, "with_the_array's_own_slowing": 0.94, "weight_kept_percent": 92, "on_the_dopant_percent": 2.1, "mostly_in_its_shell": "p", "on_the_replaced_atom_when_undoped_percent": 1.1}, "scattering_potential_for_holes_eV_ang3": 32.0}, "LAK, a meta-GGA made for gaps and bonding": {"k_mesh": "4×4×4, shifted off Γ", "spin": "It was run without spin.", "outcome": "Each dopant gives 1 free hole to the host's valence band, or 3.8×10²⁰ cm⁻³.", "undoped_gap_eV": 0.928, "gap_change_eV": -0.037, "conduction_edge": {"shift_eV": 0.036, "weight_kept_percent": 98, "on_the_dopant_percent": 0.4}, "valence_edge": {"shift_eV": 0.073, "weight_kept_percent": 94, "on_the_dopant_percent": 2.2}, "next_valleys": [{"band": "conduction", "at": "0.33 of the way from Γ to Z", "from_the_edge_when_undoped_eV": 0.156, "change_eV": -0.009}], "free_holes": {"with_the_dopant": {"fermi_level_below_the_valence_edge_eV": 0.175, "fermi_level_below_the_conduction_edge_eV": 1.066, "optical_mass_in_electron_masses": 0.347, "unscreened_plasma_energy_eV": 1.22}, "undoped_in_a_uniform_background": {"gap_change_eV": 0.007, "fermi_level_below_the_valence_edge_eV": 0.182, "optical_mass_in_electron_masses": 0.335, "unscreened_plasma_energy_eV": 1.25}, "undoped_with_rigid_bands": {"fermi_level_below_the_valence_edge_eV": 0.182, "optical_mass_in_electron_masses": 0.334, "optical_mass_by_axis": {"across c": 0.335, "along c": 0.333}, "unscreened_plasma_energy_eV": 1.25, "states_at_the_fermi_level_per_eV_cm3": 3.4e+21}}, "band_at_the_fermi_surface": {"slope_over_the_undoped_band's": 0.96, "at_each_pair_of_k_points": [0.96, 0.97, 0.96, 0.96], "with_only_the_seven_nearest_put_down_to_the_array": 0.96, "with_the_array's_own_slowing": 0.92, "weight_kept_percent": 90, "on_the_dopant_percent": 2.6, "mostly_in_its_shell": "p", "on_the_replaced_atom_when_undoped_percent": 1.1}, "scattering_potential_for_holes_eV_ang3": 28.0}, "agreement": "The methods agree on the number of free carriers. At the undoped lattice the gap narrows in HSE06, r²SCAN, TASK and LAK. Against the rigid bands', the optical mass changes by no more than 8% in HSE06, r²SCAN, TASK and LAK."}, "run_times": ["PBEsol relaxation of a doped cell in VASP, 6 runs (64 atoms): 227 to 409 s each on 8 vCPUs (AMD EPYC, Intel Xeon).", "r²SCAN relaxation of a doped cell in VASP (64 atoms): 488 s on 16 vCPUs (AMD EPYC).", "r²SCAN relaxation of a doped cell in VASP, 2 runs (64 to 128 atoms): 940 to 1,279 s each on 32 vCPUs (AMD EPYC).", "r²SCAN bands of the doped cell in VASP (128 atoms): 2,202 s on 32 vCPUs (AMD EPYC).", "r²SCAN stress of the doped cell in VASP (128 atoms): 2,007 s on 32 vCPUs (AMD EPYC).", "r²SCAN stress of the undoped cell in VASP (128 atoms): 2,917 s on 32 vCPUs (AMD EPYC).", "r²SCAN bands of the undoped cell in VASP (128 atoms): 1,319 s on 32 vCPUs (AMD EPYC).", "r²SCAN bands of the undoped cell with carriers in a uniform background in VASP (128 atoms): 1,868 s on 32 vCPUs (AMD EPYC).", "TASK bands of the doped cell in VASP (128 atoms): 1,952 s on 32 vCPUs (Intel Xeon).", "TASK bands of the undoped cell in VASP (128 atoms): 1,577 s on 32 vCPUs (AMD EPYC).", "TASK bands of the undoped cell with carriers in a uniform background in VASP (128 atoms): 1,744 s on 32 vCPUs (AMD EPYC).", "LAK bands of the doped cell in VASP (128 atoms): 1,423 s on 32 vCPUs (AMD EPYC).", "LAK bands of the undoped cell in VASP (128 atoms): 1,710 s on 32 vCPUs (AMD EPYC).", "LAK bands of the undoped cell with carriers in a uniform background in VASP (128 atoms): 1,680 s on 32 vCPUs (Intel Xeon).", "HSE06 bands of the doped cell in VASP (128 atoms): 14,037 s on 32 vCPUs (AMD EPYC).", "HSE06 bands of the undoped cell in VASP (128 atoms): 13,895 s on 32 vCPUs (AMD EPYC).", "HSE06 bands of the undoped cell with carriers in a uniform background in VASP (128 atoms): 13,331 s on 32 vCPUs (AMD EPYC)."]}